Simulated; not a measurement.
{"formula": "Sr6ZnAl2", "space_group": "Immm", "property": "magnetic ground state among collinear orders", "method": {"name": "r²SCAN", "program": "dft", "known_error": "On metals with no moment on V to Ni or in an f shell in our tests, it told rightly whether a magnet has a net moment or is an antiferromagnet in 4 of 7, gave moments to 7 of 18 that have no magnetic order, and made weak magnets' moments several times too large. Its competing phases and elements may have used any of our builds. Put on one zero, their energies agreed within 0.13 meV per atom in nine of ten, but about one magnetic run in fifty ended in another state."}, "notes": ["The moments are spins alone, and a site's is that within a sphere whose radius is about 0.4 of its atom's shortest bond.", "A label such as Zn1 counts that element's sites, in the structure's order.", "r²SCAN can give a metal moments that are too large, or that the real one lacks, and can choose the wrong order."], "caution": "Some of these results are doubtful; see the notes after them.", "values": {"magnetic_order": "ferromagnetic", "kind_of_order_is_decided_in_this_method": true, "net_moment_μB_per_formula_unit": 0.64, "magnetisation_T": 0.021, "site_moments_μB": {"Zn1": 0.06, "Zn2": 0.34, "Al1": 0.08, "Al2": 0.03}, "spin_polarisation_at_fermi_level_percent": -27, "list_of_orders": [{"order": "parallel spins", "energy_meV_per_magnetic_atom": 0}, {"order": "the ground state's order", "energy_meV_per_magnetic_atom": 62}, {"order": "spins opposed in all of the Zn1–Zn2 pairs at 7.72 Å", "energy_meV_per_magnetic_atom": 201}, {"order": "no moments", "energy_meV_per_magnetic_atom": 316}]}, "structure": {"cell": {"a": 10.788, "b": 11.057, "c": 11.982}, "sites": [["Sr", "8l", 0, 0.3025, 0.3241], ["Sr", "8m", 0.1969, 0, 0.2436], ["Sr", "8n", 0.1789, 0.2682, 0], ["Zn", "2a", 0, 0, 0], ["Zn", "2c", 0.5, 0.5, 0], ["Al", "4e", 0.3704, 0, 0], ["Al", "4j", 0.5, 0, 0.3921]], "relaxed_in": "r²SCAN", "starting_structure": "a calculated one from the Alexandria database"}, "ground_state": {"method": "r²SCAN", "program": "dft", "energy_above_hull_meV_per_atom": 81}, "notes_on_the_results": {"notes": ["By their coarse meshes of k-points, the list's energies can be several meV off.", "The polarisation is averaged over about 0.1 eV, and is negative since it favours the minority spin.", "No state is clearly lower than this one, of those found from five collinear starts. The list's distances and energies, per magnetic atom, are from rougher runs with fewer k-points, on the structure relaxed from parallel spins. Most of the moment lies outside the spheres of the atoms that count as magnetic, so these energies aren't couplings between those atoms' spins. An order that turns over less often, as with two layers up and two down, or unevenly, as with one spin in four, lies closer to parallel spins, at +66 meV per magnetic atom with the full k-points, but isn't counted as the best other state. The list leaves out further states, from +171 up. The atoms that count as magnetic here are half of the Zn."]}}